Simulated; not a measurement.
{"material": "ZrB₁₂ on 4H-SiC(0001)", "family": "contacts to silicon carbide", "design": {"semiconductor": "4H-SiC", "face": "(0001)", "contact": "ZrB12"}, "name": "ZrB₁₂ on 4H-SiC(0001)", "semiconductor": "4H-SiC", "semiconductor_face": "(0001)", "contact": "ZrB12", "contact_structure": "relaxed from COD 8100741", "contact_space_group": "Fm-3m", "spin": "none, so any magnetic order is left out", "terminating_element": null, "segregated_element": null, "method": "Periodic cells of alternating semiconductor and contact, each with two interfaces and its own orientation of the contact, which takes the strain. The learned potential PET-MAD chose each cell's endings and arrangement. Our DFT code then relaxed all but the semiconductor's middle in r²SCAN (PAW, 480 eV). A barrier joins r²SCAN's Fermi level to the bulk's HSE06 band edges through the electrostatic potential in that middle, with spin–orbit coupling in the valence edge. It is the named face's, and the interface energy is the mean of that face's and the opposite one's. The interface energy is against the bulk semiconductor and the strained contact, whose strain energy is the learned potential's, at the chemical potentials given, which are in the middle of any range that is left free, and against the pure element for any added atoms. That with no reservoir has each cell at the potentials that favour it least, of those that the two crystals allow. A relaxation has settled once its forces are under 0.12 eV/Å and the next step promises under 0.03 eV, or once they are under 0.35 eV/Å and two steps have gained under 0.03 eV.", "check_against_measurements": {"summary": "This method failed its comparison with measurements on such contacts. Against 8 published barriers of cleanly laid or reacted contacts on bare 6H-SiC, it was 0.39 eV off (root mean square), and 0.18 eV too high on average. Seven more, on oxygen-covered 3C-SiC, were 0.71 eV too low. Over all 15, the difference between two contacts was 0.51 eV off, which is worse than the 0.41 eV of predicting none, and had the right sign in only 12 of 23 pairs that differ by 0.2 eV or more. Most compounds, and interface energies, are unchecked. The calculated gaps are 0.11 to 0.14 eV under the measured ones in Hara's thesis (Kyoto University). So these values are this method's, and aren't known to be a real contact's.", "properties": {}}, "notes": ["with one cell, the barrier is that of the arrangement found, and another search could give a different one", "on this polar face the barrier is rough, as the potential's slope in the semiconductor's middle is followed in a straight line to the face", "every interface is clean and at 0 K; the search lets the outer 3 to 4 Å of each crystal mix, which for a reactive metal can take up most or all of the contact, as that may be only 11 Å thick", "the search is short and can miss the lowest arrangement, and the barriers have no image lowering or band bending", "the k-mesh is shifted to leave out the zone's centre, so states at a band's very edge aren't sampled; a negative barrier means that the Fermi level lies in the band, and its size is rough", "VASP supplied the band edges' small steps from the k-mesh to the true extrema, and the spin–orbit shift", "the search could add or remove outer atoms, so the element that meets the contact needn't be the one that usually ends this face"], "electron_barrier_eV": 0.63, "hole_barrier_eV": 2.5, "hse06_band_gap_eV": 3.14, "interface_energy_J_per_m2": 1.38, "interface_energy_with_no_reservoir_J_per_m2": 1.75, "values_are": "means over the cells", "cells_without_a_result": 0, "barrier_standard_error_eV": 0.27, "barrier_standard_error_is": "from the 0.27 eV by which such a contact's cells usually scatter", "chemical_potentials_against_the_elements_eV": {"Si": -0.36, "C": -0.36, "Zr": -1.48, "B": -0.12}, "cells": [{"contact_face": "(111)", "contact_strains_percent": [1.9, 1.9], "area_angstrom2": 24.6, "formula": "C27B39Si27Zr4", "electron_barrier_eV": 0.63, "hole_barrier_eV": 2.5, "interface_energy_J_per_m2": 1.38, "rough_electron_barrier_at_the_opposite_face_eV": 1.68, "k_mesh": [6, 6, 1], "largest_force_eV_per_angstrom": 0.17, "relaxation_settled": true, "thickest_mixed_layer_angstrom": 0.0, "contact_atoms": 43, "contact_atoms_over_3.6_angstrom_from_the_semiconductors": 29, "structure_from_the_learned_potential": {"lattice_angstrom": [[0.0, 5.327, 0.0], [-4.614, -2.664, 0.0], [0.003, 1.772, 37.159]], "species": ["B", "B", "B", "B", "B", "B", "B", "B", "B", "Zr", "B", "B", "B", "C", "C", "C", "Si", "Si", "Si", "C", "C", "C", "Si", "Si", "Si", "C", "C", "C", "Si", "Si", "Si", "C", "C", "C", "Si", "Si", "Si", "C", "C", "C", "Si", "Si", "Si", "C", "C", "C", "Si", "Si", "Si", "C", "C", "C", "Si", "Si", "Si", "C", "C", "C", "Si", "Si", "Si", "C", "C", "C", "Si", "Si", "Si", "Zr", "B", "B", "B", "B", "B", "B", "B", "B", "B", "B", "B", "B", "Zr", "B", "B", "B", "B", "B", "B", "B", "B", "B", "B", "B", "B", "Zr", "B", "B", "B"], "cartesian_positions_angstrom": [[-0.051, 5.304, -14.71], [-3.075, 0.053, -14.711], [-1.495, 2.633, -14.71], [-1.544, 4.44, -14.664], [-3.076, 1.778, -14.666], [-4.615, -0.892, -14.666], [-3.718, 2.706, -13.216], [-2.026, 3.415, -13.217], [-3.487, -0.8, -13.218], [-1.539, 0.889, -12.839], [-0.994, 3.196, -11.86], [-4.428, 1.923, -11.859], [-3.812, 0.206, -11.861], [-3.098, 0.022, -10.407], [-1.506, 2.667, -10.407], [-0.012, 5.295, -10.407], [-3.064, 1.794, -9.772], [-1.563, -0.89, -9.772], [-4.602, -0.911, -9.77], [-4.612, -0.903, -7.877], [-3.067, 1.783, -7.877], [-1.551, -0.886, -7.877], [-4.614, 0.885, -7.262], [-1.539, 0.885, -7.243], [-3.076, 3.55, -7.237], [-1.538, 0.887, -5.346], [-3.076, -1.776, -5.343], [-4.614, 0.887, -5.358], [-4.614, -0.887, -4.726], [-1.536, 4.438, -4.726], [-3.077, 1.774, -4.726], [-4.614, -0.888, -2.836], [-1.538, 4.44, -2.836], [-3.076, 1.776, -2.836], [-3.076, 0.0, -2.205], [0.0, 0.0, -2.205], [-1.538, 2.664, -2.205], [-3.076, 0.0, -0.312], [0.0, 0.0, -0.312], [-1.538, 2.664, -0.312], [-4.614, -0.888, 0.312], [-1.538, 4.44, 0.312], [-3.076, 1.776, 0.312], [-4.614, -0.888, 2.199], [-1.538, 4.44, 2.199], [-3.076, 1.776, 2.199], [-1.538, 0.888, 2.83], [-3.076, -1.776, 2.83], [-4.614, 0.888, 2.83], [-1.536, 0.885, 4.731], [-3.08, -1.773, 4.731], [-4.61, 0.892, 4.731], [-4.621, -0.88, 5.346], [-1.54, 4.431, 5.346], [-3.066, 1.78, 5.346], [-0.012, 1.79, 7.247], [-3.058, 1.784, 7.247], [-1.541, 4.424, 7.247], [-4.613, 2.666, 7.817], [-3.075, 0.003, 7.84], [-1.537, 2.666, 7.933], [-4.613, 2.666, 9.669], [-3.076, 0.003, 9.721], [-1.539, 2.665, 9.937], [-4.489, -0.972, 10.4], [-1.525, -0.735, 10.401], [-3.212, 1.714, 10.402], [-1.531, 2.667, 12.307], [-1.023, -0.215, 12.44], [-4.287, -1.667, 12.44], [-3.908, 1.885, 12.442], [-3.085, -1.766, 13.932], [-1.534, 0.87, 13.931], [-4.592, 0.896, 13.933], [-1.582, 4.416, 13.96], [-4.605, -0.833, 13.96], [-3.024, 1.746, 13.96], [-0.523, 4.439, 15.402], [-3.576, 2.647, 15.401], [-0.498, 0.9, 15.402], [-3.068, 0.004, 16.035], [-1.018, 3.562, 16.757], [-2.57, 2.659, 16.757], [-1.011, 1.766, 16.757], [-1.535, -0.858, 18.207], [-3.1, 1.758, 18.207], [-4.583, 0.901, 18.204], [-3.1, -1.763, 18.203], [-1.535, 0.855, 18.203], [-4.583, -0.907, 18.208], [-2.049, 1.76, 19.651], [-0.498, 2.665, 19.652], [-2.056, 3.557, 19.652], [-4.608, 2.667, 20.365], [-2.555, 0.898, 21.013], [-4.113, -0.005, 21.014], [-2.552, -0.902, 21.014]]}, "structure_relaxed_in_r2scan": {"lattice_angstrom": [[0.0, 5.327, 0.0], [-4.614, -2.664, 0.0], [0.006, 1.765, 37.189]], "species": ["B", "B", "B", "B", "B", "B", "B", "B", "B", "Zr", "B", "B", "B", "C", "C", "C", "Si", "Si", "Si", "C", "C", "C", "Si", "Si", "Si", "C", "C", "C", "Si", "Si", "Si", "C", "C", "C", "Si", "Si", "Si", "C", "C", "C", "Si", "Si", "Si", "C", "C", "C", "Si", "Si", "Si", "C", "C", "C", "Si", "Si", "Si", "C", "C", "C", "Si", "Si", "Si", "C", "C", "C", "Si", "Si", "Si", "Zr", "B", "B", "B", "B", "B", "B", "B", "B", "B", "B", "B", "B", "Zr", "B", "B", "B", "B", "B", "B", "B", "B", "B", "B", "B", "B", "Zr", "B", "B", "B"], "cartesian_positions_angstrom": [[-0.052, 5.309, -14.727], [-3.079, 0.055, -14.727], [-1.501, 2.638, -14.723], [-1.549, 4.449, -14.681], [-3.074, 1.781, -14.674], [-4.624, -0.892, -14.675], [-3.708, 2.696, -13.215], [-2.028, 3.443, -13.214], [-3.513, -0.803, -13.214], [-1.544, 0.888, -12.877], [-1.001, 3.179, -11.885], [-4.447, 1.938, -11.883], [-3.794, 0.217, -11.883], [-3.104, 0.024, -10.405], [-1.504, 2.677, -10.403], [-0.006, 5.291, -10.401], [-3.06, 1.796, -9.769], [-1.563, -0.883, -9.77], [-4.606, -0.912, -9.77], [-4.613, -0.902, -7.874], [-3.064, 1.785, -7.873], [-1.552, -0.881, -7.873], [-4.614, 0.888, -7.264], [-1.538, 0.888, -7.241], [-3.076, 3.552, -7.238], [-1.538, 0.888, -5.344], [-3.076, -1.776, -5.342], [-4.614, 0.888, -5.357], [-4.614, -0.887, -4.729], [-1.537, 4.439, -4.73], [-3.077, 1.775, -4.73], [-4.614, -0.888, -2.836], [-1.538, 4.44, -2.836], [-3.076, 1.776, -2.836], [-3.076, 0.0, -2.205], [0.0, 0.0, -2.205], [-1.538, 2.664, -2.205], [-3.076, 0.0, -0.312], [0.0, 0.0, -0.312], [-1.538, 2.664, -0.312], [-4.614, -0.888, 0.312], [-1.538, 4.44, 0.312], [-3.076, 1.776, 0.312], [-4.614, -0.888, 2.199], [-1.538, 4.44, 2.199], [-3.076, 1.776, 2.199], [-1.538, 0.888, 2.83], [-3.076, -1.776, 2.83], [-4.614, 0.888, 2.83], [-1.536, 0.883, 4.728], [-3.08, -1.776, 4.728], [-4.61, 0.89, 4.728], [-4.62, -0.882, 5.348], [-1.54, 4.429, 5.348], [-3.066, 1.777, 5.348], [-0.01, 1.785, 7.241], [-3.061, 1.778, 7.241], [-1.541, 4.423, 7.241], [-4.613, 2.662, 7.823], [-3.076, -0.002, 7.848], [-1.538, 2.662, 7.932], [-4.613, 2.661, 9.661], [-3.076, -0.002, 9.722], [-1.539, 2.662, 9.92], [-4.481, -0.984, 10.422], [-1.524, -0.727, 10.422], [-3.222, 1.704, 10.428], [-1.532, 2.665, 12.315], [-1.038, -0.165, 12.425], [-4.256, -1.691, 12.43], [-3.96, 1.855, 12.43], [-3.088, -1.77, 13.956], [-1.541, 0.869, 13.958], [-4.598, 0.891, 13.958], [-1.586, 4.407, 13.952], [-4.616, -0.833, 13.955], [-3.024, 1.749, 13.956], [-0.543, 4.445, 15.42], [-3.576, 2.634, 15.423], [-0.487, 0.911, 15.423], [-3.084, -0.014, 15.858], [-1.046, 3.572, 16.772], [-2.574, 2.637, 16.78], [-0.992, 1.78, 16.782], [-1.542, -0.866, 18.227], [-3.107, 1.744, 18.224], [-4.593, 0.882, 18.201], [-3.103, -1.781, 18.226], [-1.542, 0.852, 18.212], [-4.591, -0.925, 18.244], [-2.053, 1.759, 19.66], [-0.504, 2.669, 19.663], [-2.059, 3.554, 19.664], [-4.613, 2.656, 20.514], [-2.559, 0.903, 21.021], [-4.119, -0.007, 21.026], [-2.553, -0.905, 21.028]]}}], "notes_on_the_results": {"notes": ["the search could add or remove atoms at the chemical potentials given, as if from a reservoir, and the interface energy includes what that gained; had the two crystals been their only source, with pure elements left over, the same cells would give 1.75 J/m², or less if those elements reacted in turn"]}, "run_times": ["structure search with the learned potential PET-MAD (97 atoms): 704 s on 16 vCPUs (AMD EPYC).", "r²SCAN relaxation in our DFT code (97 atoms): 149 s on 16 vCPUs (Intel Xeon).", "r²SCAN single point in our DFT code (97 atoms): 206 s on 16 vCPUs (Intel Xeon)."]}